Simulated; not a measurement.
{"formula": "Mg4TiTa3N8", "space_group": "R-3m", "property": "relaxed structure and formation energy", "method": {"name": "r²SCAN", "program": "dft", "known_error": "On compounds other than oxides and halides in our tests, it missed measured formation enthalpies by 0.06 eV per atom and volumes by 1.6% on average. Its competing phases and elements may have used any of our builds. Put on one zero, their energies agreed within 0.13 meV per atom in nine of ten, but about one magnetic run in fifty ended in another state."}, "notes": ["A learned potential took the relaxation's first steps, and DFT finished it. No distortion of lower symmetry was looked for, except any that an order of spins or orbitals brings, so the crystal may be unstable against one.", "The values with spin–orbit coupling rest on a further run, with no atom moved. All the others leave it out.", "The hull is built from a list of measured and predicted phases of these elements, in the same method. Most of those were relaxed by a learned potential and then loosely by DFT, which in a few left the potential's cell as it was.", "In our tests the cohesive energies of 22 transition metals missed by 0.4 eV per atom on average, and a compound carries its elements' errors in proportion.", "The states at the Fermi level are averaged over about 0.1 eV.", "A label such as Mg1 counts that element's sites, in the structure's order.", "The formation energy is relative to hcp Mg, ω-Ti (lower in r²SCAN than its usual form), bcc Ta and N₂ molecules.", "Our list of phases has no other structure of this formula, so none was compared."], "values": {"formation_energy_eV_per_atom": -1.36, "energy_above_hull_meV_per_atom": 62, "cohesive_energy_eV_per_atom": 5.97, "band_gap_eV": 0.0, "states_at_fermi_level_per_eV_per_atom": 0.25, "unenhanced_sommerfeld_coefficient_mJ_per_K2_per_mol_of_atoms": 0.6, "density_g_per_cm3": 8.11, "volume_Å3_per_atom": 10.24, "magnetic_order": "none", "formation_energy_with_spin_orbit_eV_per_atom": -1.357, "band_gap_with_spin_orbit_eV": 0.0, "states_at_fermi_level_with_spin_orbit_per_eV_per_atom": 0.26, "dimensions_of_bonding": 3, "is_polar": false, "nearest_neighbours_Å": {"Ta–N": 2.14, "Ti–N": 2.14, "Mg–N": 2.19}, "neighbours": {"Mg1": "6 N at 2.21 Å [MgN₆ octahedron]", "Mg2": "6 N (2 at 2.19 and 4 at 2.21 Å) [MgN₆ octahedron]", "Ti": "6 N at 2.14 Å and 6 Ta at 3.04 Å [TiN₆ octahedron]", "Ta": "6 N (4 at 2.14 and 2 at 2.15 Å), 2 Ti at 3.04 Å and 4 Ta at 3.04 Å [TaN₆ octahedron]", "N1": "3 Ta at 2.15 Å and 3 Mg at 2.19 Å", "N2": "2 Ta at 2.14 Å, 1 Ti at 2.14 Å and 3 Mg at 2.21 Å"}, "shortest_distances_of_other_pairs_Å": {"Mg–Mg": 3.04, "Mg–Ti": 3.1, "Mg–Ta": 3.1}, "lowest_mixture_of_other_formulas": [{"formula": "Mg2TaN3", "space_group": "C2/m", "share_of_atoms": 0.575, "formation_energy_eV_per_atom": -1.323, "structure_is_by_analogy": true}, {"formula": "MgTa2N3", "space_group": "P6_3/mcm", "share_of_atoms": 0.275, "formation_energy_eV_per_atom": -1.404, "structure_is_from": "the Materials Project"}, {"formula": "MgTi5N6", "space_group": "C2/m", "share_of_atoms": 0.15, "formation_energy_eV_per_atom": -1.835, "structure_is_from": "Alexandria"}], "energy_above_that_mixture_meV_per_atom": 62}, "structure": {"cell": {"a": 6.082, "c": 15.349}, "sites": [["Mg", "3a", 0, 0, 0], ["Mg", "9e", 0.5, 0, 0], ["Ti", "3b", 0, 0, 0.5], ["Ta", "9d", 0.5, 0, 0.5], ["N", "6c", 0, 0, 0.2479], ["N", "18h", 0.1666, 0.8334, 0.0871]], "relaxed_in": "r²SCAN", "before_relaxation": {"source": "a calculated one from the Alexandria database", "space_group": "R-3m", "cell": {"a": 6.118, "c": 15.459}, "sites": [["Mg", "3a", 0, 0, 0], ["Mg", "9e", 0.5, 0, 0], ["Ti", "3b", 0, 0, 0.5], ["Ta", "9d", 0.5, 0, 0.5], ["N", "6c", 0, 0, 0.2479], ["N", "18h", 0.1666, 0.8334, 0.087]]}}, "notes_on_the_results": {"notes": ["Through its 6 N, Mg1 shares edges with 6 Mg and 6 Ta, and corners with 6 Ti. Through its 6 N, Mg2 shares edges with 6 Mg, 2 Ti and 4 Ta, and corners with 6 Ta. Through its 6 N, Ti shares edges with 6 Mg and 6 Ta, and corners with 6 Mg. Through its 6 N, Ta shares edges with 6 Mg, 2 Ti and 4 Ta, and corners with 6 Mg.", "No lower state came from starting with parallel or opposed spins."]}, "run_times": {"relaxation_and_ground_state": ["The learned potential PET-MAD, first guess at the structure, which DFT may not use (16 atoms): 11 s on 4 vCPUs (AMD EPYC).", "r²SCAN single point, 5 runs (16 atoms): from 6 s (6×6×6 k-mesh, light settings) to 12 s (6×6×6 k-mesh, spin-polarised, light settings) on 4 vCPUs (AMD EPYC), summing to 48 s.", "r²SCAN single point, 4 runs: from 10 s (16 atoms, 11×11×11 k-mesh) to 19 s (32 atoms, 108 k-points, spin-polarised, light settings) on 16 vCPUs (AMD EPYC), summing to 58 s.", "r²SCAN relaxation, 2 runs (16 atoms): 8 s (6×6×6 k-mesh, 6 steps) and 20 s (11×11×11 k-mesh, 4 steps) on 16 vCPUs (AMD EPYC).", "r²SCAN single point with band energies (16 atoms, 7×7×7 k-mesh, bands at 162 k-points): 13 s on 16 vCPUs (AMD EPYC).", "r²SCAN single point with density of states (16 atoms, 5×5×5 k-mesh, 10×10×10 k-mesh for the density of states): 10 s on 16 vCPUs (AMD EPYC).", "r²SCAN+SOC single point with density of states (16 atoms, 5×5×5 k-mesh, 10×10×10 k-mesh for the density of states): 16 s on 16 vCPUs (AMD EPYC).", "Together these used 37 vCPU-minutes."]}}